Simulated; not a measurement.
{"formula": "Cu2SiS3", "space_group": "Cmc2_1", "property": "point defect", "of": {"defect": "Cu on Si's site"}, "method": {"name": "DD-RSH-CAM supercell at one k-point, with the atoms relaxed from where r²SCAN left them after a search in PBEsol, and corrected for its size, with r²SCAN's changes of energy in a larger supercell of 144 atoms", "program": "VASP 6.6.1, with our DFT code for the band gap and the permittivities, and pydefect 0.10.1 for the correction", "known_error": "This sort of defect wasn't checked systematically, but donors' levels deeper than 0.1 eV were 0.4 eV from measured ones on average, and anion vacancies' 0.2 eV; those tests had no larger supercell and no relaxation in the hybrid."}, "notes": ["Charges from +1 to −3 were calculated, in a supercell of 72 atoms whose images lie 10.9 Å apart. There, at one mean-value k-point, away from Γ, VASP relaxed 22 defect structures with PBEsol, and then, with r²SCAN, the best at each charge that the defect held. A relaxation stops, often at its first step in the second functional, once it is predicted to gain under 4 meV more in the first or 8 meV in the second, and that gain is counted. One that runs out of steps may have up to 50 meV left. The size correction (after Kumagai and Oba) uses a static permittivity of 9.0 to 10.6 by axis.", "Only the nearest neighbours are listed, so longer bonds may be left out.", "The remaining notes are on the crystal's structure and ground state.", "r²SCAN puts Cu's and Ag's filled d levels too high, so such a compound's gap is typically 0.6 to 1.1 eV too narrow, and can close."], "caution": "Some of these results are doubtful; see the notes after them.", "values": {"host_band_gap_eV": 3.01, "stable_charges": null, "transition_levels": [{"charges": "0/-2", "above_valence_band_eV": null, "below_conduction_band_eV": null}, {"charges": "-2/-3", "above_valence_band_eV": 2.82, "below_conduction_band_eV": 0.19}], "capture_of_a_carrier": {"charge_before": -3, "captures": "hole", "zero_phonon_line_eV": 2.82, "relaxation_energy_eV": 0.18, "mean_phonon_energy_meV": 42, "huang_rhys_factor": 4.2, "classical_barrier_to_nonradiative_capture_eV": 9.79, "emission_peak_if_radiative_eV": 2.64, "emission_width_at_300_K_eV": 0.25}}, "structure": {"cell": {"a": 10.912, "b": 6.351, "c": 6.043}, "sites": [["Cu", "8b", 0.1614, 0.1638, 0], ["Si", "4a", 0, 0.3309, 0.471], ["S", "4a", 0, 0.3448, 0.8429], ["S", "8b", 0.1616, 0.177, 0.375]], "relaxed_in": "r²SCAN", "starting_structure": "a calculated one from the Materials Project"}, "ground_state": {"method": "r²SCAN", "program": "our DFT code", "energy_above_hull_meV_per_atom": 8, "magnetic_order": "none"}, "notes_on_the_results": {"notes": ["VASP then relaxed the perfect cell and six of the defect's structures in DD-RSH-CAM, on the same lattice. The perfect cell's atoms moved by up to 0.05 Å, which gained 0.50 eV, and the defect's structures were given the same moves beforehand. The valence-band top is the perfect cell's highest level, moved by r²SCAN's step from its k-point to the true top. The gap of 3.01 eV is DD-RSH-CAM's by our DFT code on r²SCAN's structure, plus the 0.16 eV by which relaxing widened it at the cell's k-point. DD-RSH-CAM's share of exact exchange falls from 100% at short range to 13% at long range, which is the inverse of the crystal's electronic permittivity, and is half way between at 0.4 Å. In our tests DD-RSH-CAM gives Cu₂O its measured gap, but makes those of CuCl, CuBr and CuI 0.5 to 0.8 eV too wide.", "At a charge of −1 it was run only without spin, between two states that have spin. So a lower state there may have been missed, and the level that skips it isn't settled.", "With r²SCAN, VASP also relaxed the states that are stable or nearly so in a larger supercell, of 144 atoms whose images lie 14.0 Å apart, and corrected them likewise. That changed their energies by +0.15 eV at 0, +0.14 eV at −1, +0.03 eV at −2 and −0.12 eV at −3. DD-RSH-CAM wasn't run in that cell, and its energies at those charges are given the same changes. A still larger cell might move a level by up to as much again, either way.", "As the Fermi level rises through the gap, the defect's charge seems to go from 0 to −2, then −3. (0/−2) isn't settled, and came out 1.17 eV above the valence-band top and 1.84 eV below the conduction-band bottom. It takes more than one electron at once (negative U), and there the charge −1 lies 0.52 eV higher. (−2/−3) lies 2.82 eV above the valence-band top and 0.19 eV below the conduction-band bottom. No positive state was found to be stable in the gap.", "Counting from the valence-band top, the study from r²SCAN's energies, in HSE06's gap of 2.4 eV, has (0/−1) at 0.87 eV; (−1/−2) at 1.33 eV; (−2/−3) at 2.17 eV. That puts (0/−1) 1.52 eV, (−1/−2) 1.06 eV and (−2/−3) 0.22 eV below HSE06's conduction-band bottom. Not all of that study's levels are settled.", "At a charge of −3, it has 4 S at 2.23 to 2.30 Å, where Si had 4 S at 2.06 to 2.22 Å. At a charge of −2, with one unpaired electron and 81% of the atoms' spin on one Cu, it has 4 S at 2.18 to 2.37 Å, where Si had 4 S at 2.06 to 2.22 Å. At a charge of 0, with one unpaired electron and 90% of the atoms' spin on three Cu, it has 4 S at 2.20 to 2.31 Å, where Si had 4 S at 2.06 to 2.22 Å.", "The defect's own relaxation in DD-RSH-CAM gained 0.07 eV at +1, 0.27 eV at 0, 0.08 eV at −1, 0.09 eV at −2 and 0.07 eV at −3.", "At a charge of −3 the defect can capture a hole from the valence-band top, which frees 2.82 eV. The atoms then move, by 1.9 amu^½ Å in mass-weighted distance, and give 0.18 eV to phonons, so the emission peaks at 2.64 eV. Of that relaxation, 0.05 eV is the correction for the cell's size, mostly for the ions' polarisation beyond it. The motion and its forces are only those within the cell. By the forces that set off that motion, the phonons' mean energy is 42 meV, and so the Huang–Rhys factor is 4.2. That makes the band 0.20 eV wide at half its height in the cold, and 0.25 eV at 300 K. The two states' parabolas cross 9.8 eV up, which is the classical barrier to capture without light. Any error in DD-RSH-CAM's gap passes into these energies. Stiff modes rule the phonons' mean energy, so the Huang–Rhys factor is a lower bound. This hybrid's light wasn't checked against measurement.", "Where Cu has a partly filled d or f shell, its levels are less sure, since its starting structures and spins are r²SCAN's, and a hybrid too can misplace such a shell. That near the conduction-band bottom, and at so high a charge, (−2/−3) may not lie in the gap at all, given the error of the correction for the cell's size.", "Another form of this crystal is 2 meV per atom lower, so this one may be unstable to a distortion that this supercell can't hold."]}, "run_times": {"this_property": ["Our DFT code, r²SCAN DFPT permittivity and Born charges with their ground state (12 atoms, 72 k-points, further k-points of its own for the field's response): 23 s on 16 vCPUs (AMD EPYC).", "Our DFT code, RPA@r²SCAN dielectric matrix at one q-point with its ground state (12 atoms, 4 k-points, 873 empty bands, 150 eV screening cutoff): 16 s on 16 vCPUs (AMD EPYC).", "Our DFT code, DD-RSH-CAM single point (12 atoms, 60 k-points): 69 s on 16 vCPUs (AMD EPYC).", "Our DFT code, DD-RSH-CAM's screened stand-in single point with band energies (12 atoms, 60 k-points, bands at 7 k-points): 1.8 min on 16 vCPUs (AMD EPYC).", "Our DFT code, r²SCAN single point (12 atoms, 48 k-points): 7 s on 4 vCPUs (AMD EPYC).", "Our DFT code, HSE06 single point with band energies (12 atoms, 60 k-points, bands at 7 k-points): 1.8 min on 16 vCPUs (AMD EPYC).", "Our DFT code, r²SCAN single point with band energies (12 atoms, 90 k-points, bands at 4 k-points): 15 s on 4 vCPUs (AMD EPYC).", "Our DFT code, r²SCAN DFPT Γ-point phonons, permittivity and Born charges with their ground state (12 atoms, 72 k-points, further k-points of its own for the field's response): 42 s on 16 vCPUs (AMD EPYC).", "pydefect, finite-size charge corrections, 42 runs: 2 to 9 s each on 4 vCPUs, summing to 1.8 min.", "Its runs, timed or not, include those on the perfect crystal, and the semilocal search for the defect's structures."]}}